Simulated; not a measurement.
{"formula": "LaVO4", "space_group": "P2_1/c", "property": "relaxed structure and ground state", "method": {"name": "rev-vdW-DF2", "program": "VASP 6.6.1", "in_general": "The crystal is relaxed with density functional theory in VASP, a plane-wave PAW code, using rev-vdW-DF2, a nonlocal van der Waals functional, with spin. DFT starts from a learned potential's guess (PET-MAD or PET-OMat) where that lies near the starting structure, and from the starting structure too where the guess goes far. A few collinear magnetic orders are tried wherever a moment survives, and the relaxation keeps the starting symmetry unless such an order lowers it. All this is at 0 K, for perfectly ordered crystals, without zero-point energy, spin–orbit coupling or a Hubbard U. VASP gives the energies, forces and stresses, and our own optimiser moves the atoms and the cell, with the stress corrected for the finite cutoff."}, "values": {"volume_Å3_per_atom": 13.89, "density_g_per_cm3": 5.06, "formation_energy_eV_per_atom": -3.185, "band_gap_eV": 3.48, "least_direct_gap_eV": 3.56, "magnetic_order": "none"}, "structure": {"cell": {"a": 6.72, "b": 7.287, "c": 8.39, "beta": 125.78}, "sites": [["La", "4e", 0.1741, 0.1563, 0.2769], ["V", "4e", 0.315, 0.6649, 0.1994], ["O", "4e", 0.1121, 0.6547, 0.6136], ["O", "4e", 0.1813, 0.0022, 0.7549], ["O", "4e", 0.3436, 0.6053, 0.0175], ["O", "4e", 0.3877, 0.2205, 0.1167]], "relaxed_in": "rev-vdW-DF2", "starting_structure": "a measured one from the Crystallography Open Database", "before_relaxation": {"space_group": "P2_1/c", "cell": {"a": 6.725, "b": 7.283, "c": 8.399, "beta": 125.8}, "sites": [["La", "4e", 0.1726, 0.1572, 0.2762], ["V", "4e", 0.3143, 0.6648, 0.1992], ["O", "4e", 0.1102, 0.6564, 0.6143], ["O", "4e", 0.1829, 0.0021, 0.7554], ["O", "4e", 0.3413, 0.605, 0.0171], ["O", "4e", 0.3902, 0.2205, 0.1179]]}}, "measured": ["Measured at an unlisted temperature: a = 6.725 Å, b = 7.283 Å, c = 8.399 Å and β = 125.80° (Journal of Applied Crystallography, 2010; COD 2300278). The relaxed volume is 0.1% smaller. In the measured cell, the relaxed fractional coordinates put every atom within 0.03 Å of its measured place."], "notes_on_the_results": {"notes": ["Relaxed LaVO₄: space group P2_1/c, 24 atoms in the primitive cell, 13.89 Å³ per atom, 5.06 g/cm³", "Neighbours: La has 9 O at 2.49 to 2.92 Å [1 more O at 3.34 Å]. V has 4 O at 1.70 to 1.73 Å [VO₄ tetrahedron, angles 101 to 116°]. O1 has 1 V at 1.72 Å and 3 La (1 at 2.55, 1 at 2.66 and 1 at 2.92 Å). O2 has 1 V at 1.73 Å and 2 La at 2.50 and 2.52 Å. O3 has 1 V at 1.70 Å and 2 La at 2.51 and 2.66 Å. O4 has 1 V at 1.71 Å and 2 La at 2.49 and 2.52 Å. The shortest La–V distance is 3.32 Å.", "Formation energy: −3.185 eV per atom, from double hcp La (space group P6_3/mmc), bcc V (space group Im-3m) and O₂ molecules.", "Magnetism: no moments survive from a start with parallel spins.", "Band gap (rev-vdW-DF2): 3.48 eV, indirect, from the zone-boundary point k = (0.5, 0, 0) to a point near k = (0.49, 0.38, 0.01). The least direct gap is 3.56 eV, at a point near k = (0.33, 0.11, 0.2). Here k is in the reciprocal axes of the conventional cell."]}, "run_times": {"this_calculation": ["The learned potential PET-OMat, first guess at the structure, which DFT may not use (24 atoms): 13 s on 4 vCPUs (AMD EPYC).", "VASP, rev-vdW-DF2 single point, 2 runs (24 atoms): 2.2 min (16 k-points, spin-polarised, light settings) and 3.9 min (60 k-points) on 32 vCPUs.", "The learned potential PET-OMat, finite-difference Hessian to precondition DFT's relaxation (24 atoms): 11 s on 4 vCPUs (Intel Xeon).", "VASP, rev-vdW-DF2 relaxation (24 atoms, 16 k-points, 4 steps): 5.2 min on 32 vCPUs (Intel Xeon).", "VASP, rev-vdW-DF2 single point with band energies (24 atoms, 36 k-points, bands at 135 k-points): 16 min on 32 vCPUs (Intel Xeon).", "Together these used 15 vCPU-hours."]}}